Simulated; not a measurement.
{"formula": "MgGaVO4", "space_group": "Imma", "property": "surface energy and band edges", "of": {"face": "(1 1 0)", "terminations": ["half a plane of Ga, with MgVO4 at 1.04 Å beneath it as cut", "half a plane of Ga, with MgVO4 at 1.04 Å beneath it as cut"]}, "method": {"name": "r²SCAN+U (U = 1 eV on V) on a slab", "program": "dft", "known_error": "Magnets with a gap are untested, and on ten faces of other crystals ionisation energies were on average 0.8 eV too low in r²SCAN and 0.4 eV off in HSE06, and up to 1.7 and 1.1 too low. No slab in those tests had a U."}, "notes": ["The slab was started in the crystal's magnetic order, and no other was tried at the face.", "The band edges are the crystal's own, and leave out the face's states in the gap, which either side may hold.", "The moments are sizes, for each element's outermost atoms, however deep those lie. Each is within a sphere whose radius is about 0.4 of its atom's shortest bond, so a change in that bond at the face changes the value by that alone.", "The cut leaves half of one plane on each side, and a face that ends in a whole plane can have very different values.", "The cut breaks 5.8 Ga–O (1.86 to 1.88 Å), 5.8 Mg–O (2.05 Å) and 5.8 V–O (2.05 Å) bonds per nm², for the two new faces together.", "The slab's two sides end in the same planes, but their atoms may lie differently, so its energy and stress are their means, and any pair of numbers has one for each.", "The slab is bare and stoichiometric. A learned potential (PET-OMat) chose its cut and starting positions, from which r²SCAN+U relaxed it, with its middle held. A reconstruction may have been missed.", "The remaining notes are on the crystal's structure and ground state.", "In our tests on oxides, the gap in r²SCAN with a U missed measured ones by 0.5 eV on average, and was about as often too wide as too narrow.", "r²SCAN+U can choose the wrong magnetic order, or give one to a crystal that really has none."], "caution": "Some of these results are doubtful; see the notes after them.", "structure": {"cell": {"a": 5.899, "b": 5.883, "c": 8.304}, "sites": [["Mg", "4c", 0.25, 0.25, 0.25], ["Ga", "4e", 0, 0.25, 0.6313], ["V", "4a", 0, 0, 0], ["O", "8h", 0, 0.0076, 0.238], ["O", "8i", 0.2418, 0.25, 0.0015]], "relaxed_in": "r²SCAN+U (U = 1 eV on V)", "starting_structure": "a calculated one from the Alexandria database", "slab": {"atoms": 140, "thickness_A": 20.8, "surface_cell": {"a": 5.88, "b": 11.76, "gamma": 90.2}}}, "values": {"mean_surface_energy_J_per_m2": 1.49, "ionisation_energy_eV": [5.19, 5.29], "electron_affinity_eV": [3.74, 3.84], "filled_surface_states_above_valence_top_eV": 0.29, "empty_surface_states_below_conduction_bottom_eV": 0.39, "mean_tensile_surface_stress_averaged_over_directions_N_per_m": 0.6, "outer_atoms_move_out_from_slab_middle_A": [{"Ga": 0.21}, {"Ga": 0.19}], "moment_within_spheres_of_topmost_atoms_μB": [{"V": {"least": 0.73, "greatest": 1.49}}, {"V": 0.72}], "their_moment_within_spheres_in_the_crystal_μB": [{"V": 1.5}, {"V": 1.5}]}, "ground_state": {"method": "r²SCAN+U", "program": "dft", "energy_above_hull_meV_per_atom": 0, "magnetic_order": "antiferromagnetic"}, "notes_on_the_results": {"notes": ["Those differ slightly, which adds to the error of any difference between the runs, and can by itself fail a check.", "A calculation of the band edges in HSE06 failed, since the slab's spins changed in one of its runs.", "In the slab's middle, the orbitals that have a U started from the crystal's own filling. Near its faces they went on from a thinner slab's, which had started from that too. The free atoms were slightly shaken. Some or all of the outer V ions ended in another filling than the crystal's. The outer ions' other fillings weren't searched, and one may lie lower.", "Another cut of this face, which the learned potential puts about as low or lower, wasn't calculated to the end or failed a check."]}, "run_times": {"this_property": ["The learned potential PET-OMat, first guess at the structure, which DFT may not use (28 atoms): 12 s on 4 vCPUs (AMD EPYC).", "The learned potential PET-OMat, screening and relaxations of candidate slabs, 4 runs: from 69 s (at most 96 atoms, 1 face) to 4.8 min (at most 200 atoms, 5 faces) on 16 vCPUs (Intel Xeon), summing to 12 min.", "r²SCAN+U single point, 2 runs (140 atoms, spin-polarised, cell with vacuum): 30 min (8 k-points) and 2.0 h (50 k-points) on 32 vCPUs.", "r²SCAN+U single point (84 atoms, 16 k-points, spin-polarised, cell with vacuum): 22 min on 16 vCPUs (Intel Xeon).", "r²SCAN+U single point, 26 runs (spin-polarised): from 7 s (28 atoms, 48 k-points) to 63 min (84 atoms, 100 k-points, cell with vacuum) on 16 vCPUs, summing to 3.3 h.", "r²SCAN+U single point, 2 runs (140 atoms, 50 k-points, spin-polarised, cell with vacuum): 27 to 45 min each on 32 vCPUs.", "r²SCAN+U relaxation in a fixed cell, 13 runs (spin-polarised): from 68 s (28 atoms, 48 k-points, 5 steps) to 23 min (140 atoms, 8 k-points, cell with vacuum, 9 steps) on 16 vCPUs, summing to 1.8 h.", "r²SCAN+U single point with band energies, 4 runs (spin-polarised, cell with vacuum): from 13 min (84 atoms, 25 k-points, bands at 38 k-points) to 26 min (140 atoms, 15 k-points, bands at 22 k-points) on 16 vCPUs (Intel Xeon), summing to 73 min.", "r²SCAN+U single point with band energies (28 atoms, 24 k-points, bands at 1 k-point, spin-polarised): 33 s on 4 vCPUs (Intel Xeon).", "HSE06 single point with band energies (28 atoms, 24 k-points, bands at 2 k-points, spin-polarised): 43 s on 16 vCPUs (AMD EPYC).", "HSE06 single point, 3 runs (84 atoms, 6 k-points, spin-polarised, cell with vacuum): 2.2 to 3.0 h each on 32 vCPUs (Intel Xeon), summing to 7.9 h.", "HSE06 single point (56 atoms, 9 k-points, spin-polarised, cell with vacuum): 40 min on 16 vCPUs (AMD EPYC).", "Together these used 492 vCPU-hours.", "These runs were for 6 cuts of its faces together."]}}